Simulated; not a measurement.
{"formula": "MgScO(BO3)", "space_group": "Pnma", "property": "electric field gradients and quadrupole couplings", "method": {"name": "r²SCAN", "program": "dft", "known_error": "In our tests on 74 crystals, 83 quadrupole couplings of various elements lay typically 10% from the measured ones, and within 25% four times in five, though small ones can be far off."}, "notes": ["The gradients are for atoms at rest. Vzz is the tensor's principal value of largest size. A coupling is the size of eQVzz/h, for the isotope's tabulated quadrupole moment Q (Stone, IAEA, INDC(NDS)-0833, 2021). A site's number counts its element's sites in the structure's order.", "The remaining notes are on the crystal's structure and ground state.", "The gap in r²SCAN is typically 20 to 30% too narrow, by our tests."], "caution": "Some of these results are doubtful; see the notes after them.", "values": {"sites": {"Mg": {"Vzz_1e21_V_per_m2": -1.18, "asymmetry": 0.89, "isotope": "25Mg", "quadrupole_coupling_size_MHz": 5.68, "highest_NQR_line_MHz": 1.53}, "Sc": {"Vzz_1e21_V_per_m2": 4.44, "asymmetry": 0.37, "isotope": "45Sc", "quadrupole_coupling_size_MHz": 23.6, "highest_NQR_line_MHz": 4.99}, "B": {"Vzz_1e21_V_per_m2": 2.84, "asymmetry": 0.12, "Vzz_axis": "along b", "isotope": "11B", "quadrupole_coupling_size_MHz": 2.78, "highest_NQR_line_MHz": 1.39}, "O1": {"Vzz_1e21_V_per_m2": 1.23, "asymmetry": 0.02, "isotope": "17O", "quadrupole_coupling_size_MHz": 0.761, "highest_NQR_line_MHz": 0.228}, "O2": {"Vzz_1e21_V_per_m2": -5.97, "asymmetry": 0.68, "isotope": "17O", "quadrupole_coupling_size_MHz": 3.7, "highest_NQR_line_MHz": 1.03}, "O3": {"Vzz_1e21_V_per_m2": -5.76, "asymmetry": 0.82, "isotope": "17O", "quadrupole_coupling_size_MHz": 3.57, "highest_NQR_line_MHz": 0.972}, "O4": {"Vzz_1e21_V_per_m2": -6.28, "asymmetry": 0.64, "isotope": "17O", "quadrupole_coupling_size_MHz": 3.89, "highest_NQR_line_MHz": 1.09}}}, "structure": {"cell": {"a": 9.483, "b": 3.23, "c": 9.336}, "sites": [["Mg", "4c", 0.0961, 0.25, 0.1889], ["Sc", "4c", 0.112, 0.25, 0.5887], ["B", "4c", 0.1785, 0.25, 0.8759], ["O", "4c", 0.0139, 0.25, 0.3878], ["O", "4c", 0.0367, 0.25, 0.8502], ["O", "4c", 0.234, 0.25, 0.0129], ["O", "4c", 0.2655, 0.25, 0.756]], "relaxed_in": "r²SCAN", "starting_structure": "a calculated one from the Open Quantum Materials Database"}, "ground_state": {"method": "r²SCAN", "program": "dft", "energy_above_hull_meV_per_atom": 0, "magnetic_order": "none"}, "notes_on_the_results": {"notes": ["By Löwdin's projections, B's p orbital along the axis of Vzz holds 0.54 electrons, and the two across it 0.65 each on average. These counts move charge from anions to cations, so they compare only between sites with like neighbours, and to about 0.03 electron. In our tests an imbalance of under 0.2 electron followed the gradient poorly.", "Where the asymmetry is near 1, Vzz's sign and axis say little.", "The remaining notes are on the crystal's structure and ground state.", "Learned potentials relaxed some other structures of this formula and put them higher, and DFT didn't calculate them, so one may still be lower."]}, "run_times": {"this_property": ["r²SCAN single point with electric field gradients (28 atoms, 144 k-points): 8 s on 16 vCPUs (AMD EPYC).", "r²SCAN single point (28 atoms, 144 k-points): 12 s on 16 vCPUs (AMD EPYC).", "Together these used 5.3 vCPU-minutes."]}}